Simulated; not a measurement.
{"formula": "Rb2ThBr2Cl4", "space_group": "I4/mmm", "property": "effective masses", "method": {"name": "r²SCAN+rVV10 without spin–orbit coupling or phonons, as the bare bands' conductivity masses, averaged over each edge's carriers at 300 K", "program": "The DFT code and BoltzTraP2 26.3.1"}, "notes": ["A carrier's mass is the harmonic mean over directions.", "The distance to the next band is the least at one k-point, among the states within 0.1 eV of the edge.", "A density-of-states mass gives the effective density of states at 300 K, and can lie under the conductivity mass where a band isn't parabolic.", "Spin–orbit coupling splits a degenerate valence top, and can make the holes' density-of-states mass lighter.", "In reality an actinide's 5f bands are much changed by spin–orbit coupling and by correlation, which are left out, so the figures for any edge that is made of them are only a rough guide.", "The remaining notes are on the crystal's structure and ground state.", "The gap of a halide in r²SCAN+rVV10 is typically 25 to 35% too narrow, by our tests.", "With spin–orbit coupling a gap in r²SCAN+rVV10 is usually too narrow, so it needn't be nearer the real one than the gap without."], "caution": "Some of these results are doubtful; see the notes after them.", "structure": {"cell": {"a": 7.426, "c": 10.864}, "sites": [["Rb", "4d", 0, 0.5, 0.25], ["Th", "2a", 0, 0, 0], ["Br", "4e", 0, 0, 0.2615], ["Cl", "8h", 0.2536, 0.2536, 0]], "relaxed_in": "r²SCAN+rVV10", "starting_structure": "a calculated one from the Alexandria database"}, "values": {"electron_mass_mₑ": 20, "electron_masses_by_direction_mₑ": {"in the ab plane": 20, "along c": 19}, "electron_density_of_states_mass_mₑ": 8.7, "effective_density_of_conduction_states_at_300_K_per_cm3": 6.5e+20, "conduction_bottom_at": "Γ", "distance_to_the_next_conduction_band_eV": 0.2, "hole_mass_mₑ": 2.2, "hole_masses_by_direction_mₑ": {"in the ab plane": 3.7, "along c": 1.2}, "hole_density_of_states_mass_mₑ": 5.4, "effective_density_of_valence_states_at_300_K_per_cm3": 3.1e+20, "valence_top_at": "Γ", "distance_to_the_next_valence_band_eV": 0.0}, "ground_state": {"method": "r²SCAN+rVV10", "program": "dft", "energy_above_hull_meV_per_atom": 55, "magnetic_order": "none"}, "notes_on_the_results": {"notes": ["Two bands meet at the valence top, to within 5 meV."], "on_the_method": {"known_error": "We have no test on bands as narrow as its electrons', whose masses depend strongly on the functional, and whose real carriers often hop as small polarons."}}, "run_times": {"this_property": ["r²SCAN+rVV10 single point with band energies (9 atoms, 3×3×3 k-mesh, bands at 27 k-points): 17 s on 4 vCPUs (Intel Xeon).", "r²SCAN+rVV10 single point with band energies, 4 runs (9 atoms, 3×3×3 k-mesh): from 8 s (bands at 125 k-points) to 21 s (bands at 320 k-points) on 16 vCPUs (Intel Xeon), summing to 54 s.", "BoltzTraP2, band interpolation and Boltzmann transport (9 atoms, 12 bands, 276 irreducible k-points): 6 s on 4 vCPUs (AMD EPYC).", "Together these used 16 vCPU-minutes."]}}